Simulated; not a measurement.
{"formula": "CuP2S6", "space_group": "C2/c", "property": "relaxed structure and formation energy", "method": {"name": "r²SCAN", "program": "dft", "known_error": "On compounds other than oxides and halides in our tests, it missed measured formation enthalpies by 0.06 eV per atom and volumes by 1.6% on average. Its competing phases and elements may have used any of our builds. Put on one zero, their energies agreed within 0.13 meV per atom in nine of ten, but about one magnetic run in fifty ended in another state."}, "notes": ["The hull is built from a list of measured and predicted phases of these elements, in the same method. Most of those were relaxed by a learned potential and then loosely by DFT, which in a few left the potential's cell as it was.", "In our tests the cohesive energies of 22 transition metals missed by 0.4 eV per atom on average, and a compound carries its elements' errors in proportion.", "The states at the Fermi level are averaged over about 0.1 eV.", "A label such as S1 counts that element's sites, in the structure's order.", "The formation energy is relative to fcc Cu, black P (measured enthalpies usually start from red P or else from white P, which lies higher) and orthorhombic S₈.", "Our list of phases has no other structure of this formula, so none was compared."], "caution": "Some of these results are doubtful; see the notes after them.", "structure": {"cell": {"a": 12.153, "b": 12.452, "c": 5.643, "beta": 116.14}, "sites": [["Cu", "4e", 0, 0.21, 0.25], ["P", "8f", 0.2196, 0.4154, 0.298], ["S", "8f", 0.1002, 0.0934, 0.5946], ["S", "8f", 0.13, 0.2845, 0.1049], ["S", "8f", 0.154, 0.4372, 0.5874]], "relaxed_in": "r²SCAN", "before_relaxation": {"source": "a calculated one from the Alexandria database", "space_group": "C2/c", "cell": {"a": 12.117, "b": 12.696, "c": 5.72, "beta": 116.1}, "sites": [["Cu", "4e", 0, 0.2121, 0.25], ["P", "8f", 0.2225, 0.417, 0.3021], ["S", "8f", 0.0957, 0.0928, 0.5893], ["S", "8f", 0.1321, 0.2878, 0.1117], ["S", "8f", 0.1564, 0.4384, 0.59]]}}, "values": {"formation_energy_eV_per_atom": -0.17, "energy_above_hull_meV_per_atom": 89, "cohesive_energy_eV_per_atom": 3.32, "band_gap_eV": 0.0, "states_at_fermi_level_per_eV_per_atom": 0.46, "unenhanced_sommerfeld_coefficient_mJ_per_K2_per_mol_of_atoms": 1.09, "density_g_per_cm3": 2.75, "volume_Å3_per_atom": 21.29, "magnetic_order": "antiferromagnetic", "kind_of_order_is_decided_in_this_method": false, "net_moment_μB_per_formula_unit": 0.0, "dimensions_of_bonding": 3, "is_polar": false, "nearest_neighbours_Å": {"P–S": 2.0, "Cu–S": 2.27}, "neighbours": {"Cu": "4 S (2 at 2.27 and 2 at 2.30 Å) [CuS₄, with angles of 98, 102, 112 and 132°]", "P": "4 S (2 at 2.00, 1 at 2.13 and 1 at 2.14 Å)", "S1": "1 P at 2.00 Å and 1 Cu at 2.30 Å (P–S–Cu 113°)", "S2": "1 P at 2.00 Å and 1 Cu at 2.27 Å (P–S–Cu 116°)", "S3": "2 P at 2.13 and 2.14 Å (111° apart)"}, "lowest_mixture_of_other_formulas": [{"formula": "CuPS3", "space_group": "P4_2/mnm", "share_of_atoms": 0.556, "formation_energy_eV_per_atom": -0.308, "structure_is_from": "the Materials Project"}, {"formula": "P2S7", "space_group": "P2_1/c", "share_of_atoms": 0.25, "formation_energy_eV_per_atom": -0.178, "structure_is_from": "the Materials Project"}, {"formula": "P4S10", "space_group": "P-1", "share_of_atoms": 0.194, "formation_energy_eV_per_atom": -0.221, "structure_is_from": "the Materials Project"}], "energy_above_that_mixture_meV_per_atom": 89}, "notes_on_the_results": {"notes": ["DFT reaches this structure both by itself and after a learned potential has taken the relaxation's first steps. No distortion of lower symmetry was looked for, except any that an order of spins or orbitals brings, so the crystal may be unstable against one.", "Through its 4 S, Cu shares corners with 4 P. Through its 4 S, P shares corners with 2 Cu and 2 P (P–S–P 111°).", "The magnetic order is undecided, since the lowest states are too close to rank with confidence. DFT often gives a metal weak moments that the real one lacks, so this one's may not be real."]}, "run_times": {"relaxation_and_ground_state": ["The learned potential PET-MAD, first guess at the structure, which DFT may not use (18 atoms): 15 s on 4 vCPUs (AMD EPYC).", "r²SCAN single point, 3 runs (18 atoms): from 16 s (80 k-points, light settings) to 25 s (32 k-points, spin-polarised) on 4 vCPUs (AMD EPYC), summing to 63 s.", "r²SCAN single point, 27 runs: from 6 s (18 atoms, 90 k-points, light settings) to 80 s (36 atoms, 144 k-points, spin-polarised) on 16 vCPUs (AMD EPYC), summing to 10 min.", "r²SCAN relaxation, 8 runs: from 9 s (18 atoms, 90 k-points, 5 steps) to 4.0 min (36 atoms, 60 k-points, spin-polarised, 15 steps) on 16 vCPUs (AMD EPYC), summing to 12 min.", "r²SCAN single point with band energies (36 atoms, 144 k-points, bands at 113 k-points, spin-polarised): 2.0 min on 16 vCPUs (AMD EPYC).", "Together these used 6.4 vCPU-hours."]}}